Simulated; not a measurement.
{"formula": "MgIrP", "space_group": "P2_1/c", "property": "surface energy and work function", "of": {"face": "(0 1 0)", "termination": "MgIrP, with MgIrP at 1.41 Å beneath it as cut"}, "method": {"name": "r²SCAN on a slab", "program": "dft", "known_error": "In our r²SCAN tests, work functions were 0.2 eV too low on average and up to 0.7 (37 faces of 16 crystals), and five elements' mean surface energies within 21% of measurement; compounds' are untested."}, "notes": ["The surface stress is rough: in our test on one face of a metal, it went from 0.8 to 1.9 N/m with the mesh and the thickness.", "The cut breaks 16.7 Mg–Ir (2.83 to 3.13 Å), 16.7 Mg–P (2.82 to 2.85 Å), 5.6 Ir–P (2.35 Å), 2.8 Ir–Ir (2.88 Å), 2.8 Mg–Mg (3.01 Å) and 2.8 P–P (2.32 Å) bonds per nm², for the two new faces together.", "The slab is bare and stoichiometric. A learned potential (PET-OMat) chose its cut and starting positions, from which r²SCAN relaxed it. A reconstruction may have been missed, and no other thickness was tried.", "The values leave out spin–orbit coupling."], "values": {"surface_energy_J_per_m2": 1.18, "work_function_eV": 4.12, "tensile_surface_stress_averaged_over_directions_N_per_m": 0.6, "outer_atoms_move_out_from_slab_middle_A": {"Ir": -0.25, "P": 0.12, "Mg": -0.1}}, "structure": {"cell": {"a": 5.334, "b": 5.172, "c": 7.51, "beta": 116.39}, "sites": [["Mg", "4e", 0.2108, 0.1106, 0.3839], ["Ir", "4e", 0.3741, 0.6184, 0.3064], ["P", "4e", 0.2055, 0.6134, 0.5372]], "relaxed_in": "r²SCAN", "starting_structure": "a calculated one from the Open Quantum Materials Database", "slab": {"atoms": 24, "thickness_A": 10.3, "surface_cell": {"a": 5.33, "b": 7.02, "gamma": 73.5}}}, "ground_state": {"method": "r²SCAN", "program": "dft", "energy_above_hull_meV_per_atom": 27, "magnetic_order": "none"}, "run_times": {"this_property": ["The learned potential PET-OMat, first guess at the structure, which DFT may not use (12 atoms): 13 s on 4 vCPUs (Intel Xeon).", "The learned potential PET-OMat, screening and relaxations of candidate slabs, 3 runs (at most 112 atoms): from 47 s (1 face) to 3.6 min (16 faces) on 16 vCPUs (AMD EPYC), summing to 5.2 min.", "r²SCAN relaxation in a fixed cell, 3 runs (cell with vacuum): from 26 s (24 atoms, 42 k-points, 6 steps) to 42 s (24 atoms, 49 k-points, 7 steps) on 16 vCPUs, summing to 95 s.", "r²SCAN single point, 6 runs: from 19 s (12 atoms, 1,232 k-points) to 42 s (36 atoms, 88 k-points, cell with vacuum) on 16 vCPUs (AMD EPYC), summing to 2.5 min.", "Together these used 2.5 vCPU-hours.", "These runs were for 3 cuts of its faces together."]}}